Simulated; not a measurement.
{"formula": "CoFeF4", "space_group": "P2_1/c", "property": "magnetic ground state among collinear orders", "method": {"name": "r²SCAN+U (U = 2.3 eV on Co and 2.5 eV on Fe)", "program": "dft", "known_error": "On oxides and halides with a U in our tests, it told rightly whether a magnet has a net moment or is an antiferromagnet in 158 of 184, missed measured ordered moments by 0.3 μB on average, and gave an order to 10 of 11 that really have none. Its competing phases and elements may have used any of our builds. Put on one zero, their energies agreed within 0.13 meV per atom in nine of ten, but about one magnetic run in fifty ended in another state."}, "notes": ["The moments are spins alone, and a site's is that within a sphere whose radius is about 0.4 of its atom's shortest bond.", "In our tests on five chlorides and bromides, the gap in r²SCAN with a U was up to 1.5 eV too narrow. We have tested no fluoride, whose gap may be several eV too narrow."], "caution": "Some of these results are doubtful; see the notes after them.", "values": {"magnetic_order": "antiferromagnetic", "kind_of_order_is_decided_in_this_method": true, "net_moment_μB_per_formula_unit": 0.0, "site_moments_μB": {"Co": [2.63, -2.63], "Fe": [3.45, -3.45]}, "list_of_orders": [{"order": "the ground state's order (spins opposed in none of the Co–Fe pairs at 3.26 Å, all of the Co–Co pairs at 3.70 Å and all of the Co–Fe pairs at 3.70 Å)", "energy_meV_per_magnetic_atom": -16.8}, {"order": "spins opposed in half of the Co–Fe pairs at 3.26 Å, half of the Co–Co pairs at 3.70 Å and all of the Co–Fe pairs at 3.70 Å", "energy_meV_per_magnetic_atom": -13.4}, {"order": "spins opposed in half of the Co–Fe pairs at 3.26 Å, all of the Co–Co pairs at 3.70 Å and half of the Co–Fe pairs at 3.70 Å", "energy_meV_per_magnetic_atom": -12.9}, {"order": "Co opposed to Fe (spins opposed in all of the Co–Fe pairs at 3.26 Å, none of the Co–Co pairs at 3.70 Å and all of the Co–Fe pairs at 3.70 Å)", "energy_meV_per_magnetic_atom": -9.6}, {"order": "parallel spins", "energy_meV_per_magnetic_atom": 0}]}, "structure": {"cell": {"a": 5.72, "b": 4.688, "c": 5.713, "beta": 110.66}, "sites": [["Co", "2a", 0, 0, 0], ["Fe", "2d", 0.5, 0, 0.5], ["F", "4e", 0.1479, 0.2001, 0.3403], ["F", "4e", 0.3452, 0.6956, 0.643]], "relaxed_in": "r²SCAN+U (U = 2.3 eV on Co and 2.5 eV on Fe)", "starting_structure": "a calculated one from the Alexandria database"}, "ground_state": {"method": "r²SCAN+U", "program": "dft", "energy_above_hull_meV_per_atom": 1}, "notes_on_the_results": {"notes": ["By their coarse meshes of k-points, the list's energies can be several meV off.", "Spins are parallel out to 3.25 Å, and opposed in all of the Co–Co pairs at 3.70 Å and in all of the Fe–Fe pairs at 3.70 Å. The spins form alternating (1 0 −1) layers, 2.4 Å apart.", "This is the lowest state found from 20 collinear starts. The list's distances and energies, per Co or Fe atom, are from rougher runs with fewer k-points, on the structure relaxed from parallel spins. With the two compared states relaxed and with the full k-points, this state lies 17.0 meV per Co or Fe atom below parallel spins. The list leaves out further states, from −11.8 up.", "The electrons with a U may settle in several states, and this is the lowest that a search found in this cell."]}}